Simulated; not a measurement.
{"series": "N as an interstitial at the interfaces of TiSi2 (C54)", "what_changes": "the other material or the faces that meet", "about": "These values are gathered from the members' own records, and the series may have further members that aren't given here. A pair of members is compared in the methods that have both. The methods disagree on it if two put it in opposite orders, each by more than any stated margin, and it's otherwise too close to tell if one is within that margin. Signs are counted likewise. A percentage is null where the mean size is within the margin. Agreement between methods doesn't show that they're right.", "quantities": [{"quantity": "segregation energy, in eV: the guest's lowest form at the interface less its lowest in the bulk, so negative where it's bound", "methods_and_checks": [{"for": ["coincidence interface of C54 TiSi2(001) with two sheets of graphene"], "about": "r²SCAN+rVV10 relaxations, from a learned potential's search, with the other methods as single points on those structures, scaled to their own lattices. They're at 0 K, with one guest in a small periodic cell. A guest is kept to its named sort of site, in the bulk too, though it may prefer another. In our tests on 6 cases at interfaces, twice the area moved the lowest segregation energy by 0.04 eV on average (8% of the mean size, and at most 0.11 eV), and the change in the work of separation by 0.07 eV on average (8% of the mean size, and at most 0.18 eV). Harder searches on other potentials found a form over 0.05 eV lower, in the bulk or at the interface, in none of 20 random cases, and on the faces in 4 of 20. None of those tests had a compound wire or SiO2. An added guest in a conducting compound has many forms. Too few measurements could be compared to pass or fail our segregation energies at interfaces. Against the only one, a loosely measured enthalpy at Al's interface with Al₂O₃, r²SCAN bound the guest too weakly, by 57% of the measured size."}, {"for": ["coincidence interface of C54 TiSi2(001) with Si-terminated 3C-SiC(111)", "metastable form of the coincidence interface of C54 TiSi2(001) with N-terminated wurtzite AlN(000-1)", "coincidence interface of C54 TiSi2(001) with N-terminated wurtzite AlN(000-1)", "metastable form of the coincidence interface of C54 TiSi2(001) with N-terminated TiN(111)", "coincidence interface of C54 TiSi2(001) with Ti-terminated TiN(111)", "coincidence interface of C54 TiSi2(001) with bcc Ta(110)", "coincidence interface of C54 TiSi2(001) with Ta-terminated WC-type TaN(0001)", "coincidence interface of C54 TiSi2(001) with N-terminated TiN(111)", "coincidence interface of C54 TiSi2(001) with Ru(0001)", "coherent interface of C54 TiSi2(001) with O-terminated α-quartz SiO2(0001)"], "about": "r²SCAN relaxations, from a learned potential's search, with the other methods as single points on those structures, scaled to their own lattices. They're at 0 K, with one guest in a small periodic cell. A guest is kept to its named sort of site, in the bulk too, though it may prefer another. In our tests on 6 cases at interfaces, twice the area moved the lowest segregation energy by 0.04 eV on average (8% of the mean size, and at most 0.11 eV), and the change in the work of separation by 0.07 eV on average (8% of the mean size, and at most 0.18 eV). Harder searches on other potentials found a form over 0.05 eV lower, in the bulk or at the interface, in none of 20 random cases, and on the faces in 4 of 20. None of those tests had a compound wire or SiO2. An added guest in a conducting compound has many forms. Too few measurements could be compared to pass or fail our segregation energies at interfaces. Against the only one, a loosely measured enthalpy at Al's interface with Al₂O₃, r²SCAN bound the guest too weakly, by 57% of the measured size."}, {"for": ["coincidence interface of C54 TiSi2(001) with hcp Co(0001)"], "about": "A guest is kept to its named sort of site, in the bulk too, though it may prefer another. In our tests on 6 cases at interfaces, twice the area moved the lowest segregation energy by 0.04 eV on average (8% of the mean size, and at most 0.11 eV), and the change in the work of separation by 0.07 eV on average (8% of the mean size, and at most 0.18 eV). Harder searches on other potentials found a form over 0.05 eV lower, in the bulk or at the interface, in none of 20 random cases, and on the faces in 4 of 20. None of those tests had a compound wire or SiO2. An added guest in a conducting compound has many forms. Too few measurements could be compared to pass or fail our segregation energies at interfaces. Against the only one, a loosely measured enthalpy at Al's interface with Al₂O₃, r²SCAN bound the guest too weakly, by 57% of the measured size."}], "members": [{"member": "coincidence interface of C54 TiSi2(001) with two sheets of graphene", "r²SCAN+rVV10": -1.93, "rev-vdW-DF2": -1.71, "RPBE+D4": -1.93}, {"member": "coincidence interface of C54 TiSi2(001) with Si-terminated 3C-SiC(111)", "r²SCAN": -2.58, "PBEsol": -2.3, "RPBE": -2.37}, {"member": "metastable form of the coincidence interface of C54 TiSi2(001) with N-terminated wurtzite AlN(000-1)", "note": "The clean interface is only metastable. ", "r²SCAN": -2.6, "PBEsol": -2.55, "RPBE": -2.42}, {"member": "coincidence interface of C54 TiSi2(001) with N-terminated wurtzite AlN(000-1)", "r²SCAN": -2.11, "PBEsol": -2.11, "RPBE": -1.95}, {"member": "metastable form of the coincidence interface of C54 TiSi2(001) with N-terminated TiN(111)", "note": "The clean interface is only metastable. ", "r²SCAN": -1.8, "PBEsol": -1.65, "RPBE": -1.59}, {"member": "coincidence interface of C54 TiSi2(001) with Ti-terminated TiN(111)", "note": "In r²SCAN, at the interface, the final single point has forces of up to 0.46 eV/Å, so the form may lie somewhat lower. In r²SCAN, PBEsol and RPBE, at the interface, the cell without the guest is magnetic, which may be an artefact.", "r²SCAN": -2.36, "PBEsol": -2.41, "RPBE": -2.25}, {"member": "coincidence interface of C54 TiSi2(001) with bcc Ta(110)", "r²SCAN": -3.31, "PBEsol": -3.26, "RPBE": -3.1}, {"member": "coincidence interface of C54 TiSi2(001) with Ta-terminated WC-type TaN(0001)", "note": "In r²SCAN, at the interface, the cell without the guest is magnetic, which may be an artefact.", "r²SCAN": -2.27, "PBEsol": -2.35, "RPBE": -2.16}, {"member": "coincidence interface of C54 TiSi2(001) with N-terminated TiN(111)", "note": "In RPBE, at the interface, there's no value. Another form or spin state lies over 0.05 eV below r²SCAN's lowest there, in that method.", "r²SCAN": -1.8, "PBEsol": -1.71}, {"member": "coincidence interface of C54 TiSi2(001) with hcp Co(0001)"}, {"member": "coincidence interface of C54 TiSi2(001) with Ru(0001)", "r²SCAN": -0.33, "PBEsol": -0.32, "RPBE": -0.28}, {"member": "coherent interface of C54 TiSi2(001) with O-terminated α-quartz SiO2(0001)", "r²SCAN": -2.41, "PBEsol": -2.1, "RPBE": -2.26}]}, {"quantity": "change in the ideal work of separation, in eV for each guest, when the interface is parted into two free faces, with the guest on the face of the wire", "methods_and_checks": [{"for": ["coincidence interface of C54 TiSi2(001) with two sheets of graphene"], "about": "r²SCAN+rVV10 relaxations, from a learned potential's search, with the other methods as single points on those structures, scaled to their own lattices. They're at 0 K, with one guest in a small periodic cell. A guest is kept to its named sort of site, in the bulk too, though it may prefer another. In our tests on 6 cases at interfaces, twice the area moved the lowest segregation energy by 0.04 eV on average (8% of the mean size, and at most 0.11 eV), and the change in the work of separation by 0.07 eV on average (8% of the mean size, and at most 0.18 eV). Harder searches on other potentials found a form over 0.05 eV lower, in the bulk or at the interface, in none of 20 random cases, and on the faces in 4 of 20. None of those tests had a compound wire or SiO2. An added guest in a conducting compound has many forms. This sort missed its lab check, of the sign of a guest's effect on adhesion. With the guest in the lowest form that counted on either face, r²SCAN (in some cases r²SCAN+rVV10) had the right sign in 12 of 13 cases where it lowers a measured adhesion, and in 6 of 11 where it raises one (3 of 11 before we found values on oxides' faces unsound, and stopped counting them). With the guest kept on the wire's face those were 9 of 13 and 9 of 11. Most of the measurements are loose, and a bare face can be far more reactive than a real one."}, {"for": ["coincidence interface of C54 TiSi2(001) with Si-terminated 3C-SiC(111)", "metastable form of the coincidence interface of C54 TiSi2(001) with N-terminated wurtzite AlN(000-1)", "coincidence interface of C54 TiSi2(001) with N-terminated wurtzite AlN(000-1)", "metastable form of the coincidence interface of C54 TiSi2(001) with N-terminated TiN(111)", "coincidence interface of C54 TiSi2(001) with Ti-terminated TiN(111)", "coincidence interface of C54 TiSi2(001) with bcc Ta(110)", "coincidence interface of C54 TiSi2(001) with Ta-terminated WC-type TaN(0001)", "coincidence interface of C54 TiSi2(001) with N-terminated TiN(111)", "coincidence interface of C54 TiSi2(001) with Ru(0001)", "coherent interface of C54 TiSi2(001) with O-terminated α-quartz SiO2(0001)"], "about": "r²SCAN relaxations, from a learned potential's search, with the other methods as single points on those structures, scaled to their own lattices. They're at 0 K, with one guest in a small periodic cell. A guest is kept to its named sort of site, in the bulk too, though it may prefer another. In our tests on 6 cases at interfaces, twice the area moved the lowest segregation energy by 0.04 eV on average (8% of the mean size, and at most 0.11 eV), and the change in the work of separation by 0.07 eV on average (8% of the mean size, and at most 0.18 eV). Harder searches on other potentials found a form over 0.05 eV lower, in the bulk or at the interface, in none of 20 random cases, and on the faces in 4 of 20. None of those tests had a compound wire or SiO2. An added guest in a conducting compound has many forms. This sort missed its lab check, of the sign of a guest's effect on adhesion. With the guest in the lowest form that counted on either face, r²SCAN (in some cases r²SCAN+rVV10) had the right sign in 12 of 13 cases where it lowers a measured adhesion, and in 6 of 11 where it raises one (3 of 11 before we found values on oxides' faces unsound, and stopped counting them). With the guest kept on the wire's face those were 9 of 13 and 9 of 11. Most of the measurements are loose, and a bare face can be far more reactive than a real one."}, {"for": ["coincidence interface of C54 TiSi2(001) with hcp Co(0001)"], "about": "A guest is kept to its named sort of site, in the bulk too, though it may prefer another. In our tests on 6 cases at interfaces, twice the area moved the lowest segregation energy by 0.04 eV on average (8% of the mean size, and at most 0.11 eV), and the change in the work of separation by 0.07 eV on average (8% of the mean size, and at most 0.18 eV). Harder searches on other potentials found a form over 0.05 eV lower, in the bulk or at the interface, in none of 20 random cases, and on the faces in 4 of 20. None of those tests had a compound wire or SiO2. An added guest in a conducting compound has many forms. This sort missed its lab check, of the sign of a guest's effect on adhesion. With the guest in the lowest form that counted on either face, r²SCAN (in some cases r²SCAN+rVV10) had the right sign in 12 of 13 cases where it lowers a measured adhesion, and in 6 of 11 where it raises one (3 of 11 before we found values on oxides' faces unsound, and stopped counting them). With the guest kept on the wire's face those were 9 of 13 and 9 of 11. Most of the measurements are loose, and a bare face can be far more reactive than a real one."}], "members": [{"member": "coincidence interface of C54 TiSi2(001) with two sheets of graphene", "note": "A form that counts on the faces moves three or more of the host's atoms by over 0.6 Å in this narrow cell, so its energy may depend on the coverage. In r²SCAN+rVV10, on the faces, the final single point has forces of up to 0.46 eV/Å, so the form may lie somewhat lower. So its faces are metastable, and the value of a guest that disturbs them is unsure by up to about 0.4 eV.", "r²SCAN+rVV10": -0.71, "rev-vdW-DF2": -0.7, "RPBE+D4": -0.73}, {"member": "coincidence interface of C54 TiSi2(001) with Si-terminated 3C-SiC(111)", "note": "A form that counts on the faces moves three or more of the host's atoms by over 0.6 Å in this narrow cell, so its energy may depend on the coverage. In r²SCAN, PBEsol and RPBE, on the faces, the cell without the guest is magnetic, and the guest can change its moments. "}, {"member": "metastable form of the coincidence interface of C54 TiSi2(001) with N-terminated wurtzite AlN(000-1)", "note": "The clean interface is only metastable. Relaxed again without the guest, the host of the form on the TiSi2 ends in another form, 0.44 eV below the clean parted cell in r²SCAN. The guest's energies there count from that host. If it takes that form only once the guest has gone, they're too high by as much. In r²SCAN, PBEsol and RPBE, on the faces, the cell without the guest is magnetic, and the guest can change its moments. The clean TiSi2 parts more easily within itself, so this isn't where the joint would break, and its own atoms may also gain by staying on the other face. So its faces are metastable, and the value of a guest that disturbs them is unsure by up to about 0.4 eV. ", "r²SCAN": 0.01, "PBEsol": -0.02, "RPBE": -0.12}, {"member": "coincidence interface of C54 TiSi2(001) with N-terminated wurtzite AlN(000-1)", "note": "In a form that counts on the faces, the pushed Si atom lies 4.3 Å from the guest. So they're nearly two separate defects, which may gain more by parting further than was allowed. Relaxed again without the guest, the host of the form on the TiSi2 ends in another form, 0.44 eV below the clean parted cell in r²SCAN. The guest's energies there count from that host. If it takes that form only once the guest has gone, they're too high by as much. A form that counts on the faces moves three or more of the host's atoms by over 0.6 Å in this narrow cell, so its energy may depend on the coverage. In r²SCAN, PBEsol and RPBE, on the faces, the cell without the guest is magnetic, and the guest can change its moments. The clean TiSi2 parts more easily within itself, so this isn't where the joint would break, and its own atoms may also gain by staying on the other face. So its faces are metastable, and the value of a guest that disturbs them is unsure by up to about 1.1 eV. ", "r²SCAN": -0.54, "PBEsol": -0.41, "RPBE": -0.69}, {"member": "metastable form of the coincidence interface of C54 TiSi2(001) with N-terminated TiN(111)", "note": "The clean interface is only metastable. Relaxed again without the guest, the host of the form on the TiSi2 ends in another form, 0.38 eV below the clean parted cell in r²SCAN. The guest's energies there count from that host. If it takes that form only once the guest has gone, they're too high by as much. In r²SCAN and RPBE, on the faces, the cell without the guest is magnetic, which may be an artefact. The clean TiSi2 parts more easily within itself, so this isn't where the joint would break, and its own atoms may also gain by staying on the other face. So its faces are metastable, and the value of a guest that disturbs them is unsure by up to about 1.8 eV.", "r²SCAN": -2.7, "PBEsol": -2.76, "RPBE": -2.67}, {"member": "coincidence interface of C54 TiSi2(001) with Ti-terminated TiN(111)", "note": "In r²SCAN, at the interface, the final single point has forces of up to 0.46 eV/Å, so the form may lie somewhat lower. In r²SCAN, PBEsol and RPBE, at the interface, the cell without the guest is magnetic, which may be an artefact. In r²SCAN, PBEsol and RPBE, on the faces, the cell without the guest is magnetic, and the guest can change its moments. The clean TiSi2 parts more easily within itself, so this isn't where the joint would break, and its own atoms may also gain by staying on the other face.", "r²SCAN": -0.09, "PBEsol": 0.06, "RPBE": -0.13}, {"member": "coincidence interface of C54 TiSi2(001) with bcc Ta(110)", "note": "The clean TiSi2 parts more easily within itself, so this isn't where the joint would break, and its own atoms may also gain by staying on the other face.", "r²SCAN": 0.77, "PBEsol": 0.68, "RPBE": 0.62}, {"member": "coincidence interface of C54 TiSi2(001) with Ta-terminated WC-type TaN(0001)", "note": "In r²SCAN, at the interface, the cell without the guest is magnetic, which may be an artefact. In r²SCAN, on the faces, the cell without the guest is magnetic, which may be an artefact. The clean TiSi2 parts more easily within itself, so this isn't where the joint would break, and its own atoms may also gain by staying on the other face.", "r²SCAN": -0.17, "PBEsol": 0.01}, {"member": "coincidence interface of C54 TiSi2(001) with N-terminated TiN(111)", "note": "In RPBE, at the interface, there's no value. Another form or spin state lies over 0.05 eV below r²SCAN's lowest there, in that method. A form that counts on the faces moves three or more of the host's atoms by over 0.6 Å in this narrow cell, so its energy may depend on the coverage. In r²SCAN and RPBE, on the faces, the cell without the guest is magnetic, which may be an artefact. The clean TiSi2 parts more easily within itself, so this isn't where the joint would break, and its own atoms may also gain by staying on the other face. So its faces are metastable, and the value of a guest that disturbs them is unsure by up to about 3.9 eV.", "r²SCAN": -0.96, "PBEsol": -1.12}, {"member": "coincidence interface of C54 TiSi2(001) with hcp Co(0001)"}, {"member": "coincidence interface of C54 TiSi2(001) with Ru(0001)", "note": "The clean TiSi2 parts more easily within itself, so this isn't where the joint would break, and its own atoms may also gain by staying on the other face.", "r²SCAN": -1.94, "PBEsol": -1.93, "RPBE": -1.94}, {"member": "coherent interface of C54 TiSi2(001) with O-terminated α-quartz SiO2(0001)", "note": "In r²SCAN, on the faces, the cell without the guest is magnetic, which may be an artefact. The clean TiSi2 parts more easily within itself, so this isn't where the joint would break, and its own atoms may also gain by staying on the other face. So its faces are metastable, and the value of a guest that disturbs them is unsure by up to about 1.6 eV. The bare oxygen-rich face is far more reactive than a real one, and the lowest way of pairing its oxygens wasn't searched for.", "r²SCAN": -0.14, "PBEsol": -0.47, "RPBE": -0.38}]}, {"quantity": "change in the ideal work of separation, in eV for each guest, when the interface is parted into two free faces, with the guest on the face of the other material", "methods_and_checks": [{"for": ["coincidence interface of C54 TiSi2(001) with two sheets of graphene"], "about": "r²SCAN+rVV10 relaxations, from a learned potential's search, with the other methods as single points on those structures, scaled to their own lattices. They're at 0 K, with one guest in a small periodic cell. A guest is kept to its named sort of site, in the bulk too, though it may prefer another. In our tests on 6 cases at interfaces, twice the area moved the lowest segregation energy by 0.04 eV on average (8% of the mean size, and at most 0.11 eV), and the change in the work of separation by 0.07 eV on average (8% of the mean size, and at most 0.18 eV). Harder searches on other potentials found a form over 0.05 eV lower, in the bulk or at the interface, in none of 20 random cases, and on the faces in 4 of 20. None of those tests had a compound wire or SiO2. An added guest in a conducting compound has many forms. This sort missed its lab check, of the sign of a guest's effect on adhesion. With the guest in the lowest form that counted on either face, r²SCAN (in some cases r²SCAN+rVV10) had the right sign in 12 of 13 cases where it lowers a measured adhesion, and in 6 of 11 where it raises one (3 of 11 before we found values on oxides' faces unsound, and stopped counting them). With the guest kept on the wire's face those were 9 of 13 and 9 of 11. Most of the measurements are loose, and a bare face can be far more reactive than a real one."}, {"for": ["coincidence interface of C54 TiSi2(001) with Si-terminated 3C-SiC(111)", "metastable form of the coincidence interface of C54 TiSi2(001) with N-terminated wurtzite AlN(000-1)", "coincidence interface of C54 TiSi2(001) with N-terminated wurtzite AlN(000-1)", "metastable form of the coincidence interface of C54 TiSi2(001) with N-terminated TiN(111)", "coincidence interface of C54 TiSi2(001) with Ti-terminated TiN(111)", "coincidence interface of C54 TiSi2(001) with bcc Ta(110)", "coincidence interface of C54 TiSi2(001) with Ta-terminated WC-type TaN(0001)", "coincidence interface of C54 TiSi2(001) with N-terminated TiN(111)", "coincidence interface of C54 TiSi2(001) with Ru(0001)"], "about": "r²SCAN relaxations, from a learned potential's search, with the other methods as single points on those structures, scaled to their own lattices. They're at 0 K, with one guest in a small periodic cell. A guest is kept to its named sort of site, in the bulk too, though it may prefer another. In our tests on 6 cases at interfaces, twice the area moved the lowest segregation energy by 0.04 eV on average (8% of the mean size, and at most 0.11 eV), and the change in the work of separation by 0.07 eV on average (8% of the mean size, and at most 0.18 eV). Harder searches on other potentials found a form over 0.05 eV lower, in the bulk or at the interface, in none of 20 random cases, and on the faces in 4 of 20. None of those tests had a compound wire or SiO2. An added guest in a conducting compound has many forms. This sort missed its lab check, of the sign of a guest's effect on adhesion. With the guest in the lowest form that counted on either face, r²SCAN (in some cases r²SCAN+rVV10) had the right sign in 12 of 13 cases where it lowers a measured adhesion, and in 6 of 11 where it raises one (3 of 11 before we found values on oxides' faces unsound, and stopped counting them). With the guest kept on the wire's face those were 9 of 13 and 9 of 11. Most of the measurements are loose, and a bare face can be far more reactive than a real one."}, {"for": ["coincidence interface of C54 TiSi2(001) with hcp Co(0001)"], "about": "A guest is kept to its named sort of site, in the bulk too, though it may prefer another. In our tests on 6 cases at interfaces, twice the area moved the lowest segregation energy by 0.04 eV on average (8% of the mean size, and at most 0.11 eV), and the change in the work of separation by 0.07 eV on average (8% of the mean size, and at most 0.18 eV). Harder searches on other potentials found a form over 0.05 eV lower, in the bulk or at the interface, in none of 20 random cases, and on the faces in 4 of 20. None of those tests had a compound wire or SiO2. An added guest in a conducting compound has many forms. This sort missed its lab check, of the sign of a guest's effect on adhesion. With the guest in the lowest form that counted on either face, r²SCAN (in some cases r²SCAN+rVV10) had the right sign in 12 of 13 cases where it lowers a measured adhesion, and in 6 of 11 where it raises one (3 of 11 before we found values on oxides' faces unsound, and stopped counting them). With the guest kept on the wire's face those were 9 of 13 and 9 of 11. Most of the measurements are loose, and a bare face can be far more reactive than a real one."}], "members": [{"member": "coincidence interface of C54 TiSi2(001) with two sheets of graphene", "note": "A form that counts on the faces moves three or more of the host's atoms by over 0.6 Å in this narrow cell, so its energy may depend on the coverage. In r²SCAN+rVV10, on the faces, the final single point has forces of up to 0.46 eV/Å, so the form may lie somewhat lower. So its faces are metastable, and the value of a guest that disturbs them is unsure by up to about 0.4 eV.", "r²SCAN+rVV10": 5.81, "rev-vdW-DF2": 5.57, "RPBE+D4": 5.41}, {"member": "coincidence interface of C54 TiSi2(001) with Si-terminated 3C-SiC(111)", "note": "A form that counts on the faces moves three or more of the host's atoms by over 0.6 Å in this narrow cell, so its energy may depend on the coverage. In r²SCAN, PBEsol and RPBE, on the faces, the cell without the guest is magnetic, and the guest can change its moments. ", "r²SCAN": 0.96, "PBEsol": 0.25, "RPBE": 0.46}, {"member": "metastable form of the coincidence interface of C54 TiSi2(001) with N-terminated wurtzite AlN(000-1)", "note": "The clean interface is only metastable. Relaxed again without the guest, the host of the form on the TiSi2 ends in another form, 0.44 eV below the clean parted cell in r²SCAN. The guest's energies there count from that host. If it takes that form only once the guest has gone, they're too high by as much. In r²SCAN, PBEsol and RPBE, on the faces, the cell without the guest is magnetic, and the guest can change its moments. The clean TiSi2 parts more easily within itself, so this isn't where the joint would break, and its own atoms may also gain by staying on the other face. So its faces are metastable, and the value of a guest that disturbs them is unsure by up to about 0.4 eV. ", "r²SCAN": 1.7, "PBEsol": 1.36, "RPBE": 0.7}, {"member": "coincidence interface of C54 TiSi2(001) with N-terminated wurtzite AlN(000-1)", "note": "In a form that counts on the faces, the pushed Si atom lies 4.3 Å from the guest. So they're nearly two separate defects, which may gain more by parting further than was allowed. Relaxed again without the guest, the host of the form on the TiSi2 ends in another form, 0.44 eV below the clean parted cell in r²SCAN. The guest's energies there count from that host. If it takes that form only once the guest has gone, they're too high by as much. A form that counts on the faces moves three or more of the host's atoms by over 0.6 Å in this narrow cell, so its energy may depend on the coverage. In r²SCAN, PBEsol and RPBE, on the faces, the cell without the guest is magnetic, and the guest can change its moments. The clean TiSi2 parts more easily within itself, so this isn't where the joint would break, and its own atoms may also gain by staying on the other face. So its faces are metastable, and the value of a guest that disturbs them is unsure by up to about 1.1 eV. ", "r²SCAN": 1.21, "PBEsol": 0.92, "RPBE": 0.22}, {"member": "metastable form of the coincidence interface of C54 TiSi2(001) with N-terminated TiN(111)", "note": "The clean interface is only metastable. Relaxed again without the guest, the host of the form on the TiSi2 ends in another form, 0.38 eV below the clean parted cell in r²SCAN. The guest's energies there count from that host. If it takes that form only once the guest has gone, they're too high by as much. In r²SCAN and RPBE, on the faces, the cell without the guest is magnetic, which may be an artefact. The clean TiSi2 parts more easily within itself, so this isn't where the joint would break, and its own atoms may also gain by staying on the other face. So its faces are metastable, and the value of a guest that disturbs them is unsure by up to about 1.8 eV.", "r²SCAN": 1.4, "PBEsol": 0.79, "RPBE": 0.47}, {"member": "coincidence interface of C54 TiSi2(001) with Ti-terminated TiN(111)", "note": "In r²SCAN, at the interface, the final single point has forces of up to 0.46 eV/Å, so the form may lie somewhat lower. In r²SCAN, PBEsol and RPBE, at the interface, the cell without the guest is magnetic, which may be an artefact. In r²SCAN, PBEsol and RPBE, on the faces, the cell without the guest is magnetic, and the guest can change its moments. The clean TiSi2 parts more easily within itself, so this isn't where the joint would break, and its own atoms may also gain by staying on the other face.", "r²SCAN": -0.72, "PBEsol": -0.69, "RPBE": -0.89}, {"member": "coincidence interface of C54 TiSi2(001) with bcc Ta(110)", "note": "The clean TiSi2 parts more easily within itself, so this isn't where the joint would break, and its own atoms may also gain by staying on the other face.", "r²SCAN": -0.61, "PBEsol": -0.49, "RPBE": -0.6}, {"member": "coincidence interface of C54 TiSi2(001) with Ta-terminated WC-type TaN(0001)", "note": "In r²SCAN, at the interface, the cell without the guest is magnetic, which may be an artefact. In r²SCAN, on the faces, the cell without the guest is magnetic, which may be an artefact. The clean TiSi2 parts more easily within itself, so this isn't where the joint would break, and its own atoms may also gain by staying on the other face.", "r²SCAN": -1.06, "PBEsol": -0.82, "RPBE": -1.12}, {"member": "coincidence interface of C54 TiSi2(001) with N-terminated TiN(111)", "note": "In RPBE, at the interface, there's no value. Another form or spin state lies over 0.05 eV below r²SCAN's lowest there, in that method. A form that counts on the faces moves three or more of the host's atoms by over 0.6 Å in this narrow cell, so its energy may depend on the coverage. In r²SCAN and RPBE, on the faces, the cell without the guest is magnetic, which may be an artefact. The clean TiSi2 parts more easily within itself, so this isn't where the joint would break, and its own atoms may also gain by staying on the other face. So its faces are metastable, and the value of a guest that disturbs them is unsure by up to about 3.9 eV.", "r²SCAN": 1.51, "PBEsol": 0.94}, {"member": "coincidence interface of C54 TiSi2(001) with hcp Co(0001)"}, {"member": "coincidence interface of C54 TiSi2(001) with Ru(0001)", "note": "The clean TiSi2 parts more easily within itself, so this isn't where the joint would break, and its own atoms may also gain by staying on the other face.", "r²SCAN": -1.5, "PBEsol": -1.65, "RPBE": -1.61}]}]}